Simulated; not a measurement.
{"formula": "LiYF4", "space_group": "I4_1/a", "property": "the elastic constants, and the bulk, shear and Young's moduli", "method": {"name": "small strains, starting from the crystal as relaxed in r²SCAN", "program": "VASP 6.6.1", "run_in": "r²SCAN", "as_run": ["VASP strained the relaxed crystal, in r²SCAN."], "in_general": "The cell is strained slightly along each independent direction, its atoms are relaxed, and the elastic constants are read from the stresses, in the ground state's own method and magnetic order. The moduli are Hill's means for a dense polycrystal at 0 K. They say how a perfect crystal gives at first, and nothing of when it yields or breaks. Our DFT code, VASP or ABINIT gives the forces and stresses, and our own scripts fit the constants to them. Outside our DFT code they also relax the atoms, and they correct VASP's stress for its cutoff."}, "notes": ["VASP strained the relaxed crystal, in r²SCAN."], "structure": {"origin_choice": 2, "cell": {"a": 5.158, "c": 10.735}, "sites": [["Li", "4a", 0, 0.25, 0.125], ["Y", "4b", 0, 0.25, 0.625], ["F", "16f", 0.1638, 0.0303, 0.794]], "relaxed_in": "r²SCAN", "starting_structure": "a measured one from the Crystallography Open Database"}, "values": {"bulk_modulus_in_GPa": 91, "shear_modulus_in_GPa": 34, "Young's_modulus_in_GPa": 91}, "notes_on_the_results": {"notes": ["Elastic constants in GPa (atoms relaxed under strains of about 1%, x along a and y in the plane of a and b): C₁₁ = 131, C₁₂ = 60.5, C₁₃ = 66.9, C₃₃ = 173, C₄₄ = 41.8, C₆₆ = 23.1, C₁₆ = 13.0.", "A polycrystal, by Hill's mean: bulk modulus 90.6 GPa, shear modulus 34.3 GPa, Young's modulus 91.3 GPa, Poisson's ratio 0.33."]}, "run_times": {"this_calculation": ["The learned potential PET-OMat, finite-difference Hessian to precondition DFT's relaxation, 5 runs (12 atoms): 10 to 13 s each on 4 vCPUs (AMD EPYC), summing to 58 s.", "VASP, r²SCAN relaxation in a fixed cell for the elastic constants, 5 runs (12 atoms, 128 k-points): from 58 s (1 step) to 12 min (4 steps) on 16 vCPUs, summing to 30 min.", "Together these used 8.1 vCPU-hours."]}}